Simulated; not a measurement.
{"formula": "Sr2SnO4", "space_group": "Cmce", "property": "point defect", "of": {"defect": "Sn vacancy"}, "method": {"name": "r²SCAN supercell at one k-point, searched from several starting structures in PBEsol, corrected for its size, and set against HSE06's band edges", "program": "VASP 6.6.1, with our DFT code for the band edges and the permittivity, and pydefect 0.10.1 for the correction", "known_error": "This sort of defect wasn't checked systematically, but donors' levels deeper than 0.1 eV were 0.4 eV from measured ones on average, and anion vacancies' 0.6 eV; formation energies were 0.5 eV off for Schottky and Frenkel pairs, nearly all in halides, and a like calculation of neutral oxygen vacancies was 0.8 eV off."}, "notes": ["Charges from +4 to −4 were calculated, in a supercell of 84 atoms whose images lie 11.6 Å apart. There, at one mean-value k-point, away from Γ, VASP relaxed 71 defect structures with PBEsol, and then, with r²SCAN, the best at each charge that the defect held. A relaxation stops, often at its first step in the second functional, once it is predicted to gain under 4 meV more in the first or 8 meV in the second, and that gain is counted. One that runs out of steps may have up to 50 meV left. The size correction (after Kumagai and Oba) uses a static permittivity of 11 to 28 by axis.", "Each charge's spin was chosen at a k-point that splits degenerate levels, and in PBEsol unless another came close there, so a higher one may be the true one. Only the nearest neighbours are listed, so longer bonds may be left out.", "The remaining notes are on the crystal's structure and ground state.", "The gap in r²SCAN is typically 20 to 30% too narrow, by our tests."], "caution": "Some of these results are doubtful; see the notes after them.", "values": {"stable_charges": null, "transition_levels": null, "formation_energy_with_fermi_level_at_valence_band_top_eV": null, "formation_energy_with_fermi_level_in_mid_gap_eV": null}, "structure": {"cell": {"a": 5.719, "b": 12.534, "c": 5.806}, "sites": [["Sr", "8f", 0, 0.1469, 0.4873], ["Sn", "4a", 0, 0, 0], ["O", "8e", 0.25, 0.4834, 0.25], ["O", "8f", 0, 0.1628, 0.0466]], "relaxed_in": "r²SCAN", "starting_structure": "a calculated one from the Materials Project"}, "ground_state": {"method": "r²SCAN", "program": "our DFT code", "energy_above_hull_meV_per_atom": 0, "magnetic_order": "none"}, "notes_on_the_results": {"notes": ["The band edges are HSE06's, by our DFT code, 4.6 eV apart. Aligned by the mean electrostatic potential, HSE06's valence-band top lies 0.77 eV below r²SCAN's, and its conduction-band bottom 0.15 eV above r²SCAN's, whose gap is 3.68 eV with the supercell's settings. These values leave out spin–orbit coupling, which hardly changes the ground state's gap. Unless it is said below, a deep level stays put while those edges move, so its depth changes by that edge's shift.", "The defect's levels aren't settled, since at a charge of −3 a run didn't finish or didn't settle.", "The study goes on without counting those runs of the defect, so none of the numbers below is settled. As the Fermi level rises through the gap, the defect's charge goes from +4 to +3, then +1, then 0, then −1, then −3, then −4. (+4/+3) lies 0.57 eV above the valence-band top and 4.04 eV below the conduction-band bottom. (+3/+1) lies 1.18 eV above the valence-band top and 3.43 eV below the conduction-band bottom. It takes more than one electron at once (negative U), and there the charge +2 lies 0.12 eV higher. (+1/0) lies 1.38 eV above the valence-band top and 3.23 eV below the conduction-band bottom. (0/−1) lies 1.55 eV above the valence-band top and 3.06 eV below the conduction-band bottom. (−1/−3) isn't settled: it comes out 1.74 eV above the valence-band top and 2.87 eV below the conduction-band bottom, but would move towards the trapped hole's level by as much as that one is too deep, divided by its change of charge. The crossing (−1/−4) doesn't depend on that, and lies 2.03 eV above the valence-band top. (−3/−4) lies 2.62 eV above the valence-band top and 1.98 eV below the conduction-band bottom: its hole traps itself on a single O (one with 5 Sr neighbours). That comes from the closed shell's own orbital, counted from the band edge, which avoids the self-interaction that spreads such a carrier. This level moves with that edge, so HSE06's shift is no part of its depth.", "At a charge of −4, its 6 nearest O (at first 2.05 Å away) move by 0.1 to 0.3 Å outwards. At a charge of −1, with one unpaired electron and 85% of the atoms' spin on two O, one O atom nearby moves 1.2 Å, and then has 1 O at 1.36 Å, while one other O atom moves 0.7 Å. At a charge of 0, with two unpaired electrons and 81% of the atoms' spin on three O, one O atom nearby moves 1.1 Å, and then has 1 O at 1.35 Å, while 2 other O atoms move 0.5 to 0.8 Å. At a charge of +1, with one unpaired electron and 77% of the atoms' spin on one O, one O atom nearby moves 1.8 Å, and then has 2 O at 1.42 to 1.49 Å. At a charge of +3, with one unpaired electron and 87% of the atoms' spin on two O, one O atom nearby moves 1.9 Å, and then has 1 O at 1.35 Å, while one other O atom moves 1.6 Å, and 5 atoms have between them formed 3 O–O bonds of 1.35 to 1.46 Å. At a charge of −3 the defect has the trapped hole. 82% of its orbital is on one O, with 9% on one Sr nearby. The O's 5 bonds to Sr, of 2.24 to 3.00 Å, lengthen by between 0.03 and 0.25 Å.", "Formation energy, not settled: 3.97 eV with the Fermi level in mid-gap (1.56 eV at the valence-band top and −4.92 eV at the conduction-band bottom), under the conditions of growth that favour the defect most, with a chemical potential, counted from the element at 0 K, of −4.39 eV for Sn, in equilibrium with O₂ gas at 1000 K and 1 bar and solid SrO from the Materials Project. Under the conditions that favour it least, it costs 4.39 eV more. Where the energy is below zero, the defect would form until it had moved the Fermi level.", "At a charge of −3 the defect can capture an electron from the conduction-band bottom, which frees 1.98 eV. Its luminescence isn't settled, since its levels aren't, so these numbers are only for information. The atoms then move, by 4.6 amu^½ Å in mass-weighted distance, and give 1.04 eV to phonons, so the emission peaks at 0.94 eV. Of that relaxation, 0.36 eV is the correction for the cell's size, mostly for the ions' polarisation beyond it. The motion and its forces are only those within the cell. By the forces that set off that motion, the phonons' mean energy is 37 meV, and so the Huang–Rhys factor is 28. That makes the band 0.46 eV wide at half its height in the cold, and 0.59 eV at 300 K. The two states' parabolas cross 0.21 eV up, which is the classical barrier to capture without light. Any error in HSE06's gap passes into these energies.", "At a charge of +2 at least one starting structure didn't settle, or rearranged the whole cell, and is left out. At a charge of −2 or above, the vacancy's holes can bond the anions around it in many ways. So further starting structures brought those anions together, or moved one towards the empty site. The most promising new structures, if any, were also relaxed in r²SCAN, and count where it finds them clearly lower. A still lower one isn't ruled out. The spin isn't settled, since with three unpaired electrons the charge of +3 lies only about 0.09 eV higher than with one.", "Another form of this crystal is 1 meV per atom lower, so this one may be unstable to a distortion that this supercell can't hold."]}, "run_times": {"this_property": ["Our DFT code, r²SCAN single point (14 atoms, 48 k-points): 7 s on 4 vCPUs (AMD EPYC).", "Our DFT code, HSE06 single point with band energies (14 atoms, 36 k-points, bands at 1 k-point): 25 s on 16 vCPUs (AMD EPYC).", "Our DFT code, r²SCAN single point with band energies (14 atoms, 90 k-points, bands at 4 k-points): 12 s on 4 vCPUs (AMD EPYC).", "Our DFT code, r²SCAN DFPT Γ-point phonons, permittivity and Born charges with their ground state (14 atoms, 48 k-points, further k-points of its own for the field's response): 28 s on 16 vCPUs (AMD EPYC).", "pydefect, finite-size charge corrections, 75 runs: 2 to 5 s each on 4 vCPUs, summing to 3.3 min.", "Its runs, timed or not, include those on the perfect crystal, and any on an element, but not those behind its hull of competing phases."]}}